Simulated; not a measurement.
{"formula": "Sr3Au4In4", "space_group": "Immm", "property": "orbital make-up of the electronic states", "method": {"name": "r²SCAN, with Löwdin's projections of the states", "program": "our DFT code", "known_error": "In our tests on 61 crystals, our DFT code and VASP agreed within 0.05 eV on a centre and 1 point on a share nine times in ten, but another choice of orbitals often changes a share by 10 to 60% of itself, and typically moves a centre by 0.1 eV, or by 0.3 for an early metal's d and 0.7 for a metal's p."}, "notes": ["Our DFT code projects the states on free atoms' orbitals, made orthogonal by Löwdin's method, and our own script averages over energy, so counts and shares are approximate.", "A shell's centre is the mean energy of the middle 80% of its filled states, over all its element's atoms, and its marks are the means around their 10% and 90% points. Its count includes its share of the bonds, so a formally empty shell has one too.", "Energies are from the Fermi level, and states are counted down to −12 eV, or −17 for In 5s and In 5p. A shell may have gaps between its marks, so its centre is a mean and needn't be a level. Weight in a distant band can pull a mark far out, and the centre too.", "Densities of states are of both spins, and are converged to about 5%, except beside narrow peaks and in dips. Those at the Fermi level are averaged over about 0.1 eV, so beside a steep edge they take in its tail.", "The rest of the states lies in shells that aren't named, such as most elements' outer s, or in no orbital, as between the atoms. Most metals' empty p shells aren't projected on, so their neighbours' counts and shares take in part of that weight.", "The empty d shell of Sr is projected on for the shares, and not for the counts.", "The d shell of Sr is wide enough to take in part of the neighbours' states, so its weight at the Fermi level can be too high.", "These states are calculated without spin–orbit coupling, which would split Au 5d and In 5p."], "structure": {"cell": {"a": 4.549, "b": 7.901, "c": 15.621}, "sites": [["Sr", "2a", 0, 0, 0], ["Sr", "4j", 0.5, 0, 0.3776], ["Au", "4h", 0, 0.1903, 0.5], ["Au", "4i", 0, 0, 0.2189], ["In", "8l", 0, 0.3037, 0.3278]], "relaxed_in": "r²SCAN", "starting_structure": "a calculated one from the Alexandria database"}, "values": {"filled_shells": {"Au 5d": {"electrons_per_atom": 9.7, "centre_eV": -4.86, "lower_mark_eV": -5.6, "upper_mark_eV": -4.1}, "In 5s": {"electrons_per_atom": 1.4, "centre_eV": -5.5, "lower_mark_eV": -8.2, "upper_mark_eV": -1.4}, "In 5p": {"electrons_per_atom": 2.5, "centre_eV": -2.79, "lower_mark_eV": -6.4, "upper_mark_eV": -0.4}}, "states_at_the_fermi_level_per_eV_per_atom": 0.36, "mean_states_per_eV_per_atom_in_ranges_from_the_fermi_level": {"−1.5 to 0 eV": 0.39, "−0.3 to 0 eV": 0.44, "0 to 0.3 eV": 0.45, "0 to 1.5 eV": 0.43}, "shares_at_the_fermi_level_percent": {"In 5p": 39, "Sr 4d": 29, "In 5s": 6, "Au 5d": 5, "the rest": 21}, "states_at_the_fermi_level_per_eV_per_atom_of_its_element": {"Sr 4d": 0.38, "Au 5d": 0.05, "In 5s": 0.055, "In 5p": 0.38}}, "ground_state": {"method": "r²SCAN", "program": "our DFT code", "energy_above_hull_meV_per_atom": 0, "magnetic_order": "none"}, "notes_on_the_results": {"notes": ["Within 1.5 eV of the Fermi level the density of states, per eV and atom and averaged over about 0.1 eV, is highest (0.56) at +0.55 eV. Within 1.5 eV of the Fermi level it is lowest (0.27) at the lower end of that range."]}, "run_times": {"this_property": ["Our DFT code, r²SCAN single point with density of states, 2 runs (11 atoms, 8×8×8 k-mesh, 15×15×15 k-mesh for the density of states): 73 to 78 s each on 16 vCPUs (AMD EPYC).", "Of these, the runs added for the analysis of the shells (methods run: r²SCAN) used 21 vCPU-minutes.", "Of these, the runs added for the analysis of the Fermi level (methods run: r²SCAN) used 19 vCPU-minutes.", "A calculation may also rest on runs that weren't added for it."]}}